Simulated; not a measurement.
{"formula": "SrNb2V2O11", "space_group": "Cm", "property": "refractive index and optical absorption", "method": {"name": "r²SCAN by independent particles, moved to HSE06's gap, without excitons, local fields, phonons or spin–orbit coupling", "program": "dft", "known_error": "In our tests on 54 crystals with direct gaps over 1.2 eV, it missed the refractive index measured below the gap by 3% on average, while Abbe numbers were about a quarter too high, and absorption near the edge was often only half the measured."}, "notes": ["The onsets share the error of HSE06's gap. In our tests on 25 oxides of early transition metals to which it gave 2 to 4 eV, HSE06 missed the measured gap, mostly an edge of absorption, by 0.4 eV on average, and was usually too wide.", "The remaining notes are on the crystal's structure and ground state.", "In our tests on thirteen oxides of pentavalent V, the gap in r²SCAN was from 13% narrower than the measured one to 30% wider, and more often wider."], "values": {"refractive_index_at_long_wavelengths": 2.1, "electronic_permittivity": 4.42, "refractive_index_at_589_nm": 2.18, "refractive_index_at_589_nm_by_polarisation": {"nearly perpendicular to the ab plane": 2.17, "along b": 2.19, "at 6° from a": 2.19}, "birefringence_at_long_wavelengths": 0.01, "birefringence_at_589_nm": 0.02, "abbe_number": 18, "onset_of_direct_absorption_at_1_per_μm_eV": 3.96, "onset_above_band_gap_eV": 0.26, "onset_of_direct_absorption_at_10_per_μm_eV": 4.39, "direct_absorption_at_589_nm_per_μm": 0, "efficiency_of_an_ideal_solar_cell_0.5_μm_thick_by_direct_absorption_percent": 0.2}, "structure": {"cell": {"a": 9.524, "b": 5.552, "c": 9.503, "beta": 109.21}, "sites": [["Sr", "2a", 0, 0, 0], ["Nb", "2a", 0.0863, 0, 0.3896], ["Nb", "2a", 0.827, 0, 0.6116], ["V", "2a", 0.366, 0, 0.1851], ["V", "2a", 0.5735, 0, 0.8156], ["O", "2a", 0.2328, 0, 0.2717], ["O", "2a", 0.2718, 0, 1.0065], ["O", "2a", 0.5984, 0, -0.0058], ["O", "2a", 0.7466, 0, 0.7897], ["O", "2a", 0.9266, 0, 0.4685], ["O", "4b", 0.1918, 0.2505, 0.5165], ["O", "4b", 0.4746, 0.2593, 0.2262], ["O", "4b", 0.4743, 0.2592, 0.7444]], "relaxed_in": "r²SCAN", "starting_structure": "a calculated one from the Open Quantum Materials Database"}, "ground_state": {"method": "r²SCAN", "program": "dft", "energy_above_hull_meV_per_atom": 0, "magnetic_order": "none"}, "notes_on_the_results": {"notes": ["Every transition is moved up by 0.97 eV, which makes the least direct gap 3.70 eV, as in HSE06. That is also its band gap.", "The transition across r²SCAN's least direct gap, at Γ, is weak: its Kane energy 2|p|²/m is 0.06 eV, as a mean over polarisations. The first transition at that point whose mean Kane energy is 1 eV or more lies 0.65 eV higher.", "Some polarisation reaches 1 per μm at 3.85 eV, and at 3.99 eV all of them do, a spread of 0.14 eV.", "Up to 11 eV, the mean ε₂, smoothed, has a peak of 9.0 at 5.6 eV."]}, "run_times": {"this_property": ["HSE06 single point (16 atoms, 32 k-points): 41 s on 16 vCPUs (AMD EPYC).", "r²SCAN single point with independent-particle optics, 2 runs (16 atoms, 75 k-points): 22 s (1 k-point for the optics, 52 empty bands) and 6.7 min (76 empty bands) on 4 vCPUs (AMD EPYC).", "Together these used 39 vCPU-minutes."]}}